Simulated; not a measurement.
{"formula": "Ba3In2TeO9", "space_group": "P-3m1", "property": "band gap under pressure", "method": {"name": "r²SCAN, from cells of slightly less and more volume with the shape and atoms relaxed, at 0 K", "program": "dft", "known_error": "In our tests of r²SCAN on nine mostly stiff crystals without moments, the gap's dE/d ln V was on average 1.0 eV from the measured one and its dE/dP 7 meV per GPa, though a soft crystal's error per GPa can be many times that."}, "notes": ["The slopes leave out spin–orbit coupling, which can change them.", "The remaining notes are on the crystal's structure and ground state.", "The gap of an oxide of Zn, Cd, In or tetravalent Sn in r²SCAN is often half the real one."], "caution": "The crystal's structure or ground state is in some doubt; see the notes after the results.", "structure": {"cell": {"a": 5.902, "c": 7.222}, "sites": [["Ba", "1a", 0, 0, 0], ["Ba", "2d", "1/3", "2/3", 0.3149], ["In", "2d", "1/3", "2/3", 0.8348], ["Te", "1b", 0, 0, 0.5], ["O", "3e", 0.5, 0, 0], ["O", "6i", 0.1554, 0.8446, 0.6537]], "relaxed_in": "r²SCAN", "starting_structure": "a calculated one, made by putting other elements into a structure from the Materials Project or the Crystallography Open Database and relaxing it with the learned potential PET-OMat"}, "values": {"gap_slope_with_pressure_meV_per_GPa": 40.8, "gap_slope_with_log_volume_eV": -5.41, "least_direct_gap_slope_with_log_volume_eV": -5.51, "hydrostatic_bulk_modulus_GPa": 133}, "ground_state": {"method": "r²SCAN", "program": "dft", "energy_above_hull_meV_per_atom": 9, "band_gap_eV": 0.92, "band_gap_with_spin_orbit_eV": 0.9, "magnetic_order": "none"}, "notes_on_the_results": {"notes": ["With 2% less and more volume (steps of 0.02 in ln V), and the shape and atoms relaxed, the pressure changes by +2.79 and −2.51 GPa, which is a bulk modulus of 133 GPa. Each 1% of volume changes a by 0.34% and c by 0.32%.", "The r²SCAN gap changes by +112 meV when squeezed and by −104 meV when stretched, so dE/d ln V is −5.41 eV and dE/dP is 40.8 meV per GPa.", "The least direct gap changes by +115 meV when squeezed and by −105 meV when stretched, so its dE/d ln V is −5.51 eV and its dE/dP is 41.5 meV per GPa.", "The remaining notes are on the crystal's structure and ground state.", "The crystal lies 9 meV per atom above another structure of this formula, one built by analogy with a form of Ba₃In₂WO₉, in space group Immm."]}, "run_times": {"this_property": ["r²SCAN relaxation in a fixed cell, 5 runs (15 atoms, 240 k-points): from 11 s (3 steps) to 23 s (5 steps) on 16 vCPUs (Intel Xeon), summing to 72 s.", "r²SCAN single point with band energies, 3 runs (15 atoms, bands at 36 k-points): from 18 s (4×4×4 k-mesh) to 49 s (135 k-points) on 4 vCPUs (Intel Xeon), summing to 1.9 min.", "Together these used 27 vCPU-minutes."]}}